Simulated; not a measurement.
{"material": "amorphous SiO₂/largely crystalline HfO₂ with an oxide layer of 50% Yb and 50% Zr, at 3.6×10¹⁴ cations/cm²", "family": "thinner and thicker dipole layers between amorphous silica and largely crystalline hafnia", "design": {"dopant": "Zr", "codopant": "Yb", "share": 50, "cations": 4}, "added_cations_1e14_per_cm2": {"Yb": 1.81, "Zr": 1.81}, "method": "Learned potentials made this structure. NEP89 quenched the two films, and PET-MAD relaxed them, and then, with every mass set to 25 u, melted the middle of the stack at 5000 K, held it at 3200 K for 4.5 ps, cooled it to 1400 K in 9 ps and then to 100 K, and relaxed it. r²SCAN in VASP at 420 eV (PAW, Γ point, dipole correction) then relaxed it for up to 12 steps, towards 0.12 eV/Å. Atoms tagged 0 stayed where the potentials put them, and those tagged 2 moved as one body. A threshold shift is the vacuum step of a blank, which is the same stack with a layer of HfO₂, less this stack's. The learned potential is poor for open 4f shells, so it melted Lu in place of Yb, and only the DFT relaxation tells the two apart. There Yb is trivalent, with its 4f electrons held in the core, so their levels are left out of the gap. Our DFT code has no PAW file of Eu, Gd or Yb with 4f in the core, so VASP calculated these cells. The undoped ones are our DFT code's. The blank's layer has as many cations as this one. What HSE06 adds to the blank is taken from a blank with eight. No cell was tested for whether bonds still join the silica to the hafnia.", "check_against_measurements": {"summary": "At these doses this method failed its check, on La, Al and Y. With 4 cations their shifts from the blank were 0.165 V off (root mean square), where predicting no shift gives 0.166, and with 12 they were 0.37 V off, against 0.29. From the stack with no layer, which wasn't the check's zero, they were 0.05 and 0.20 V off. At both doses the three came out in the measured order, and differences between them were 0.04 and 0.31 V off, against 0.26 and 0.47 for predicting none. The measured values were interpolated or scaled from other doses. The other elements, and the gap, thickness and energy, are unchecked.", "properties": {}}, "limits": "There is no silicon channel, gate metal or fixed charge, and the layer was put at the interface by hand. The potentials have no explicit long-range electrostatics. PET-MAD's energies favour large dipoles more than r²SCAN's do, so it probably exaggerates differences between layers. The slab's free faces can set its gap. The melt's height is fixed by an assumed volume for each oxide, which the added thickness mostly repeats.", "zero_of_the_shifts": "The blank only adds HfO₂ to HfO₂, which should shift nothing, yet its vacuum step lies 0.21 ± 0.05 V from that of the stack with no layer, for an unknown cause. So the zero of these shifts is unsure by about that much, and those from the blank were mostly more negative than the measured ones. This layer's mean shift is negative from the blank and positive from the stack with no layer, so the calculation doesn't show which way it moves a threshold.", "cells": 128, "threshold_shift_V": {"mean": -0.121, "standard_error": 0.069}, "added_thickness_angstrom": {"mean": 1.297, "standard_error": 0.022}, "slab_gap_r2SCAN_plus_HSE06_opening_eV": {"mean": 5.144, "standard_error": 0.056}, "energy_per_cation_from_crystalline_oxide_eV": {"mean": 0.165, "standard_error": 0.067}, "single_cells_shifts_V": [-0.37, 0.34, 0.18, 0.73, 0.24, 0.13, 0.28, -0.22, -0.76, 0.4, -1.32, 0.35, -2.03, -0.53, 0.48, -0.71, 0.19, -0.13, 0.72, 0.05, -1.51, 0.11, -0.36, -0.13, 0.45, 0.06, 0.32, -1.3, 0.49, -0.38, -0.51, -0.41, -0.29, -0.19, -0.09, -0.26, -0.79, 1.55, -0.61, 0.15, 0.4, 0.91, -0.4, -0.69, 0.89, 0.24, 0.13, 0.22, -0.45, 1.96, 0.08, -1.21, 1.34, -0.08, -0.41, -0.54, -0.96, -0.99, -0.03, -0.82, 0.89, -0.86, -1.1, -1.49, 1.22, -1.33, 0.27, -0.86, 0.48, 0.22, 0.63, -0.18, 1.0, 0.46, -1.0, 1.54, 0.74, -0.33, 0.2, -0.64, 0.45, 1.45, -0.1, 0.7, 0.73, -0.54, 0.79, 0.29, -0.3, -0.24, 1.93, 0.64, -0.39, 0.32, -0.72, 0.24, -0.93, -2.25, -1.24, -0.74, 0.5, -0.3, 0.15, -0.09, -0.43, -0.68, 0.33, -0.6, -0.72, 0.64, -0.15, -1.72, -0.65, -0.96, -0.57, -0.4, -1.29, -0.6, 0.12, -0.8, 0.47, -0.58, 0.68, -1.89, -0.54, 0.38, 0.68, -0.31], "report": "Means over 128 cells, each ± its standard error. Learned potentials melted, quenched and relaxed them, and r²SCAN relaxed their middles further.\nThreshold shift from the blank: −0.12 ± 0.07 V. Single cells scatter by 0.78 V, with quartiles of −0.62, −0.13 and +0.38 V.\nThat is a dipole of −0.09 ± 0.05 D for each added cation, counted positive where the hafnia's side is positive.\nFrom the stack with no layer, the shift would be +0.09 ± 0.07 V. At this dose that zero came nearer the measurements, on the three elements that were compared. The two zeros give opposite signs here.\nFormal ionic charges on the same atoms, with no electronic screening, would give −0.49 ± 0.34 V from the blank.\nNo measured shift was compared for Yb.\nNo measured shift was compared for Zr.\nYb: effective coordination number 5.0, with Yb–O bonds of 2.19 Å. Of its oxygens, 47% also bind Si and 62% Hf. Its depths have a standard deviation of 1.5 Å.\nZr: effective coordination number 4.9, with Zr–O bonds of 2.06 Å. Of its oxygens, 42% also bind Si and 60% Hf. Its depths have a standard deviation of 1.5 Å.\nAgainst the stack with no layer, Si–O–Si bridges change by −1.7 ± 0.2 a cell, and oxygens on just one Si by +3.5 ± 0.4. Against the blank, whose HfO₂ itself opens about two bridges, they change by −0.2 ± 0.2 and +0.3 ± 0.4.\nCells with an O–O bond: 1.\nThickness added to the stack with no layer: +1.30 ± 0.02 Å. The melt was held 1.31 Å taller, by an assumed 36.1 Å³ for each added cation with its oxygen, so this thickness mostly repeats an input.\nGap of the whole slab: 5.14 ± 0.06 eV, against 5.13 in the blank. It is r²SCAN's mean of 4.01 eV, plus the 1.13 eV that HSE06 adds in 4 of the cells.\nIn r²SCAN the highest filled state lies 93% on O, with 28% in the two unmelted outer layers. In r²SCAN the lowest empty state lies 68% on Hf, 17% on O, 11% on Zr, with 62% in the two unmelted outer layers. A state's shares are of its weight inside VASP's PAW spheres, and another division would give other shares.\nEnergy to take in a cation from Yb₂O₃ (space group 206, relaxed in r²SCAN in VASP) and ZrO₂ (space group 14, relaxed in r²SCAN in VASP): +0.16 ± 0.07 eV. It includes what the fast quench leaves in the glass.\nThe learned potential is poor for open 4f shells, so it melted Lu in place of Yb, and only the DFT relaxation tells the two apart. The undoped ones are our DFT code's.\nThe blank's layer has as many cations as this one. What HSE06 adds to the blank is taken from a blank with eight. No cell was tested for whether bonds still join the silica to the hafnia.\nr²SCAN's root mean square force on the melted atoms was 0.20 eV/Å before it relaxed them. The largest force left in a cell has a median of 0.15 eV/Å, and is at most 1.07.", "run_times": ["melt and quench of 2 cells with the learned potential PET-MAD, 64 runs (155 atoms): 2,494 to 3,785 s each on 4 vCPUs (AMD EPYC, Intel Xeon).", "r²SCAN relaxation in VASP, 128 runs (155 atoms): 905 to 5,719 s each on 16 vCPUs (AMD EPYC, Intel Xeon).", "HSE06 single point in VASP, 4 runs (155 atoms): 1,157 to 1,692 s each on 16 vCPUs (AMD EPYC, Intel Xeon)."]}